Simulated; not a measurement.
{"formula": "Mg4RhPtGe2", "space_group": "P-6m2", "property": "relaxed structure and formation energy", "method": {"name": "r²SCAN", "program": "dft", "known_error": "On alloys and other crystals with few anions or none in our tests, it missed measured formation enthalpies by 0.05 eV per atom and volumes by 1.5% on average. Its competing phases and elements may have used one too. Put on one zero, their energies agreed within 0.13 meV per atom in nine of ten, but about one magnetic run in fifty ended in another state."}, "notes": ["A learned potential took the relaxation's first steps, and DFT finished it. No distortion of lower symmetry was looked for, except any that an order of spins or orbitals brings, so the crystal may be unstable against one.", "The values with spin–orbit coupling rest on a further run, with no atom moved. All the others leave it out.", "The hull is built from a list of measured and predicted phases of these elements, in the same method. Most of those were relaxed by a learned potential and then loosely by DFT, which in a few left the potential's cell as it was.", "In our tests the cohesive energies of 22 transition metals missed by 0.4 eV per atom on average, and a compound carries its elements' errors in proportion.", "The states at the Fermi level are averaged over about 0.1 eV.", "A label such as Mg1 counts that element's sites, in the structure's order.", "The formation energy is relative to hcp Mg, fcc Rh, fcc Pt and diamond Ge.", "Our list of phases has no other structure of this formula, so none was compared."], "structure": {"cell": {"a": 4.321, "c": 8.624}, "sites": [["Mg", "2g", 0, 0, 0.3303], ["Mg", "2h", "1/3", "2/3", 0.1629], ["Rh", "1a", 0, 0, 0], ["Pt", "1d", "1/3", "2/3", 0.5], ["Ge", "1e", "2/3", "1/3", 0], ["Ge", "1f", "2/3", "1/3", 0.5]], "relaxed_in": "r²SCAN", "before_relaxation": {"source": "a calculated one from the Open Quantum Materials Database", "space_group": "P-6m2", "cell": {"a": 4.361, "c": 8.64}, "sites": [["Mg", "2g", 0, 0, 0.3296], ["Mg", "2h", "1/3", "2/3", 0.1645], ["Rh", "1a", 0, 0, 0], ["Pt", "1d", "1/3", "2/3", 0.5], ["Ge", "1e", "2/3", "1/3", 0], ["Ge", "1f", "2/3", "1/3", 0.5]]}}, "values": {"formation_energy_eV_per_atom": -0.577, "energy_above_hull_meV_per_atom": 12, "cohesive_energy_eV_per_atom": 3.79, "band_gap_eV": 0.0, "states_at_fermi_level_per_eV_per_atom": 0.17, "unenhanced_sommerfeld_coefficient_mJ_per_K2_per_mol_of_atoms": 0.39, "density_g_per_cm3": 6.44, "volume_Å3_per_atom": 17.43, "magnetic_order": "none", "formation_energy_with_spin_orbit_eV_per_atom": -0.573, "band_gap_with_spin_orbit_eV": 0.0, "states_at_fermi_level_with_spin_orbit_per_eV_per_atom": 0.16, "dimensions_of_bonding": 3, "is_polar": false, "nearest_neighbours_Å": {"Pt–Ge": 2.49, "Rh–Ge": 2.49, "Mg–Mg": 2.81, "Mg–Rh": 2.85}, "neighbours": {"Mg1": "1 Rh at 2.85 Å, 4 Mg (3 at 2.88 and 1 at 2.93 Å), 3 Pt at 2.89 Å and 3 Ge at 2.89 Å", "Mg2": "4 Mg (1 at 2.81 and 3 at 2.88 Å), 3 Ge at 2.86 Å, 3 Rh at 2.86 Å and 1 Pt at 2.91 Å", "Rh": "3 Ge at 2.49 Å and 8 Mg (2 at 2.85 and 6 at 2.86 Å)", "Pt": "3 Ge at 2.49 Å and 8 Mg (6 at 2.89 and 2 at 2.91 Å)", "Ge1": "3 Rh at 2.49 Å and 6 Mg at 2.86 Å", "Ge2": "3 Pt at 2.49 Å and 6 Mg at 2.89 Å"}, "lowest_mixture_of_other_formulas": [{"formula": "MgRhGe", "space_group": "Pnma", "share_of_atoms": 0.375, "formation_energy_eV_per_atom": -0.605, "structure_is_from": "Alexandria"}, {"formula": "Mg2Ge", "space_group": "Fm-3m", "share_of_atoms": 0.281, "formation_energy_eV_per_atom": -0.351, "structure_is_from": "the Materials Project"}, {"formula": "Mg3Pt2", "space_group": "C2/c", "share_of_atoms": 0.234, "formation_energy_eV_per_atom": -0.82, "structure_is_from": "our own calculations"}, {"formula": "Mg3Pt2Ge2", "space_group": "Pbcm", "share_of_atoms": 0.109, "formation_energy_eV_per_atom": -0.648, "structure_is_by_analogy": true}], "energy_above_that_mixture_meV_per_atom": 12}, "notes_on_the_results": {"notes": ["No moments survive from a start with parallel spins."]}, "run_times": {"relaxation_and_ground_state": ["The learned potential PET-MAD, first guess at the structure, which DFT may not use (8 atoms): 15 s on 4 vCPUs (AMD EPYC).", "r²SCAN single point, 4 runs (8 atoms): from 10 s (256 k-points, light settings) to 19 s (864 k-points) on 4 vCPUs (AMD EPYC), summing to 62 s.", "r²SCAN relaxation (8 atoms, 405 k-points, 5 steps): 21 s on 4 vCPUs (AMD EPYC).", "r²SCAN relaxation (8 atoms, 864 k-points, 3 steps): 12 s on 16 vCPUs (AMD EPYC).", "r²SCAN single point with band energies (8 atoms, 405 k-points, bands at 147 k-points): 29 s on 4 vCPUs (AMD EPYC).", "r²SCAN single point with density of states (8 atoms, 196 k-points, 1,568-point k-mesh for the density of states): 21 s on 4 vCPUs (AMD EPYC).", "r²SCAN+SOC single point with density of states (8 atoms, 196 k-points, 1,568-point k-mesh for the density of states): 20 s on 16 vCPUs (AMD EPYC).", "Together these used 18 vCPU-minutes."]}}